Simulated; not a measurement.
{"formula": "CaPtIn4", "space_group": "Cmcm", "property": "optical response and colour of a metal", "method": {"name": "r²SCAN", "program": "our DFT code", "known_error": "In our tests on 21 metals, its reflectance near 633 nm missed the measured one by 4 percentage points in the median, but by 19 to 28 in copper, TiN and AuAl₂, and in an earlier test by 38 in VN."}, "notes": ["The spectrum is that of independent particles, without local fields or spin–orbit coupling. The free electrons' damping isn't calculated, but taken as 0.1 eV. The transitions between bands are smeared by 0.1 eV, and their lifetimes, which would smooth peaks and dips, are left out.", "A reflectance is a flat surface's at normal incidence, and the colour is that of its mirror reflection in daylight. They and ε are means over polarisations. The film is free-standing and has that mean ε, and the sunlight is AM1.5G. The sphere is far smaller than the wavelength, and a value for a range is a mean over photon energy.", "The lowest plasmon is taken as the first energy at which ε₁ rises through zero with an ε₂ under 2, or under 5 if that zero is sharp. The strongest peak of energy loss can lie far higher. Over 8 eV ε₁ often grazes zero, so the plasmon can be many eV wide, and another zero could have counted. Its energy hasn't been tested against measurement."], "structure": {"cell": {"a": 4.473, "b": 16.647, "c": 7.608}, "sites": [["Ca", "4c", 0, 0.3698, 0.25], ["Pt", "4c", 0, 0.7265, 0.25], ["In", "4a", 0, 0, 0], ["In", "4c", 0, 0.564, 0.25], ["In", "8f", 0, 0.1825, 0.0485]], "relaxed_in": "r²SCAN", "starting_structure": "a calculated one from the Alexandria database"}, "values": {"unscreened_plasma_energy_of_free_electrons_eV": 5.14, "least_unscreened_plasma_energy_over_polarisations_eV": 4.23, "polarisation_of_plasmon_and_onset": "along a", "lowest_plasmon_eV": 11.55, "interband_onset_eV": null, "reflectance_percent": {"450 nm": 63, "550 nm": 66, "633 nm": 66, "650 nm": 66}, "permittivity_at_633_nm": {"ε1": -9.9, "ε2": 25}, "interband_ε2": {"0.5 eV": 76, "0.75 eV": 48, "1 eV": 32, "1.25 eV": 29, "1.5 eV": 31, "2 eV": 24, "3 eV": 11, "5 eV": 4.5}, "plasmonic_quality_−ε1/ε2_at_633_nm": 0.39, "colour_CIELAB": {"L*": 85, "a*": 0, "b*": 3, "C*": 3}, "sunlight_absorbed_by_an_opaque_piece_percent": 32, "daylight_through_a_10_nm_film_percent": 20, "width_of_hyperbolic_range_eV": 0.0, "absorption_of_a_small_sphere_in_water_um2_per_um3": {"400 to 700 nm": 15, "700 to 1350 nm": 4.2}, "mean_interband_ε2_from_800_to_2500_nm": 40}, "ground_state": {"method": "r²SCAN", "program": "our DFT code", "energy_above_hull_meV_per_atom": 7, "magnetic_order": "none"}, "repeats": [{"of": "a metal's optical spectrum", "report": ["Where the record gives no value, any figure that this repeat has for it isn't a value either.", "Optical spectrum by independent particles, in VASP with r²SCAN, on the structure that r²SCAN relaxed in our DFT code, without local fields or spin–orbit coupling. It takes from our DFT code what the highest bands add to ε₁. The free electrons' damping isn't calculated, but taken as 0.1 eV. VASP smears the transitions by 0.25 eV, against 0.1 in our DFT code, so more of the lowest ones' absorption can show at 0.5 eV. VASP's usual k-meshes left some of the spectrum's values unsettled, so they are all from a denser run.", "The free electrons' plasma energy is 4.93 eV (5.8 along a, 4.1 along b and 4.7 along c). The plasmon is given for light polarised along a, where the crystal conducts best. With the other transitions, the lowest plasmon lies at 11.59 eV, where that polarisation's ε₁ rises through zero and ε₂, with the free electrons' part, is 0.60.", "The transitions between bands give a mean ε₂ of 83 at 0.5 eV, 35 at 1 eV, 24 at 2 eV, 12 at 3 eV and 4.6 at 5 eV. For light polarised along a, their ε₂ is already over 1 at 0.3 eV, the lowest energy that is looked at, so no onset is given. A clear window, in which it stays under 1 just above the plasmon, is looked for only where the plasmon lies under 5 eV.", "At 633 nm (1.96 eV) the mean ε is −9.2 + 25i, so that −ε₁/ε₂ is 0.38, and a flat surface reflects 66%, as a mean over polarisations. By axis it reflects 65% along a, 64% along b and 68% along c, a contrast of 5 points by the unrounded values.", "It reflects 62% at 450 nm, 65% at 550 nm and 65% at 650 nm. In daylight that is a lightness L* of 84, with a* = 0 (red is positive and green negative) and b* = 3 (yellow is positive and blue negative), for a chroma of 3.", "An opaque piece absorbs 33% of sunlight (AM1.5G), and a free film 10 nm thick, with its ε averaged over directions, would pass 20% of daylight.", "A sphere of it in water, far smaller than the wavelength, has a cross-section for absorption, in μm² for each μm³, of 15 from 400 to 700 nm and 4.2 from 700 to 1350 nm, as means over photon energy. It has no strong, clear peak between 0.5 and 5 eV, but rises to 117 by 5 eV. The sphere's plasmon needs ε₁ near −3.5 and a small ε₂.", "From 800 to 2500 nm the transitions between bands give a mean ε₂ of 42. Within that range their ε₂ is 83 at 0.5 eV, 51 at 0.75 eV, 35 at 1 eV, 32 at 1.25 eV and 29 at 1.5 eV.", "From 1.53 eV to 1.70 eV, ε₁ is negative for one polarisation and positive for another. But to count as hyperbolic it has to be larger in size than ε₂ in both, and no such range is 0.05 eV wide. Within that stretch it comes nearest at 1.62 eV, where ε is −16 + 21i along a, 0.22 + 30i along b and −9.9 + 33i along c.", "These values are from the mean of the spectra on several k-meshes, whose plasma energies are 4.9, 4.9 and 5.0 eV."]}], "notes_on_the_results": {"notes": ["The free electrons' plasma energy is 5.14 eV (5.8 along a, 4.2 along b and 5.2 along c). The plasmon is given for light polarised along a, where the crystal conducts best. With the transitions between bands, the lowest plasmon lies at 11.55 eV, where that polarisation's ε₁ rises through zero and ε₂, with the free electrons' part, is 0.60.", "For light polarised along a, the ε₂ of the transitions between bands is already over 1 at 0.3 eV, the lowest energy that is looked at, so no onset is given. A clear window, in which it stays under 1 just above the plasmon, is looked for only where the plasmon lies under 5 eV.", "At 633 nm, depending on the polarisation, it reflects 64% along a, 64% along b and 71% along c, a contrast of 7 points.", "The absorption of a small sphere of it in water has no strong, clear peak between 0.5 and 5 eV, but rises to 118 μm² per μm³ by 5 eV. The sphere's plasmon needs ε₁ near −3.5 and a small ε₂.", "From 1.28 eV to 1.54 eV, ε₁ is negative for one polarisation and positive for another. But to count as hyperbolic it has to be larger in size than ε₂ in both, and no such range is 0.05 eV wide. Within that stretch it comes nearest at 1.40 eV, where ε is −19 + 27i along a, 2.6 + 31i along b and −8.1 + 40i along c."]}, "run_times": {"this_property": ["Our DFT code, r²SCAN single point with independent-particle optics (12 atoms, 240 k-points, 120-point k-mesh for the optics, 182 bands, k·p interpolation between the k-points): 2.2 min on 4 vCPUs (AMD EPYC)."]}}